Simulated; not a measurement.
{"formula": "CdZnSe2", "space_group": "I-42d", "property": "point defect", "of": {"defect": "Li on Zn's site"}, "method": {"name": "DD-RSH-CAM supercell at one k-point, with the atoms held where r²SCAN+rVV10 left them after a search in PBEsol, and corrected for its size", "program": "VASP 6.6.1, with our DFT code for the band gap and the permittivities, and pydefect 0.10.1 for the correction", "known_error": "Four deep acceptors' levels were 0.4 to 1.2 eV deeper than measured."}, "notes": ["Charges from +1 to −1 were calculated, in a supercell of 48 atoms whose images lie 11.0 Å apart. There, at one mean-value k-point, away from Γ, VASP relaxed eight defect structures with PBEsol, and then, with r²SCAN+rVV10, the best at each charge that the defect held. A relaxation stops, often at its first step in the second functional, once it is predicted to gain under 4 meV more in the first or 8 meV in the second, and that gain is counted. One that runs out of steps may have up to 50 meV left. The size correction (after Kumagai and Oba) uses a static permittivity of 9.7.", "This Li has no valence electron left to give once the defect's charge is −1, so at +1 the further holes are on the host's atoms. Only the nearest neighbours are listed, so longer bonds may be left out.", "The remaining notes are on the crystal's structure and ground state.", "The gap in r²SCAN+rVV10 is typically 20 to 30% too narrow, by our tests."], "caution": "Some of these results are doubtful; see the notes after them.", "values": {"host_band_gap_eV": 2.46, "stable_charges": [1, -1], "further_charges_may_be_stable": true, "transition_levels": [{"charges": "+1/-1", "above_valence_band_eV": 0.38, "below_conduction_band_eV": 2.07}]}, "structure": {"cell": {"a": 5.895, "c": 11.604}, "sites": [["Cd", "4a", 0, 0, 0], ["Zn", "4b", 0, 0, 0.5], ["Se", "8d", 0.278, 0.25, 0.125]], "relaxed_in": "r²SCAN+rVV10", "starting_structure": "a calculated one from the Alexandria database"}, "ground_state": {"method": "r²SCAN+rVV10", "program": "our DFT code", "energy_above_hull_meV_per_atom": 4, "magnetic_order": "none"}, "notes_on_the_results": {"notes": ["VASP then ran DD-RSH-CAM on three of the defect's structures and on the perfect cell, with the atoms held. Those are the states that were stable in r²SCAN or might become so, and the hybrid hasn't tested any other charge. The valence-band top is the perfect cell's highest level, moved by r²SCAN's step from its k-point to the true top, and the gap of 2.5 eV is DD-RSH-CAM's by our DFT code. DD-RSH-CAM's share of exact exchange falls from 100% at short range to 15% at long range, which is the inverse of the crystal's electronic permittivity, and is half way between at 0.4 Å.", "As the Fermi level rises through the gap, the defect's charge goes from +1 to −1. (+1/−1) lies 0.38 eV above the valence-band top and 2.07 eV below the conduction-band bottom. It takes more than one electron at once, but there the charge 0 lies 0.00 eV higher, so near that a negative U isn't shown.", "Counting from the valence-band top, the study from r²SCAN+rVV10's energies, in HSE06's gap of 1.9 eV, has (0/−1) shallow, about 0.07 eV from the valence-band top by a hydrogen-like model.", "At a charge of −1, it has 4 Se at 2.47 Å, where Zn had 4 Se at 2.45 Å. At a charge of +1, it has 4 Se at 2.36 to 2.52 Å, where Zn had 4 Se at 2.45 Å, and lies 0.5 Å off the site, and 2 Se atoms have moved 0.8 Å off their sites, and two Se have formed a bond of 2.43 Å.", "At a charge of +1, DD-RSH-CAM leaves a force of 0.7 eV/Å, net of any in the perfect cell, on an atom, so that state might gain up to some tenths of an eV by relaxing."]}, "run_times": {"this_property": ["Our DFT code, r²SCAN DFPT permittivity and Born charges with their ground state (8 atoms, 147 k-points, further k-points of its own for the field's response): 32 s on 16 vCPUs (AMD EPYC).", "Our DFT code, RPA@r²SCAN dielectric matrix at one q-point with its ground state (8 atoms, 4 k-points, 841 empty bands, 150 eV screening cutoff): 23 s on 16 vCPUs (AMD EPYC).", "Our DFT code, DD-RSH-CAM single point (8 atoms, 75 k-points): 61 s on 16 vCPUs (AMD EPYC).", "Our DFT code, r²SCAN single point, 2 runs (8 atoms): 6 s (75 k-points) and 8 s (200 k-points) on 4 vCPUs (AMD EPYC).", "Our DFT code, r²SCAN single point with band energies, 3 runs (8 atoms): from 6 s (75 k-points, bands at 3 k-points) to 10 s (5×5×5 k-mesh, bands at 4 k-points) on 4 vCPUs (AMD EPYC), summing to 26 s.", "Our DFT code, HSE06 single point (8 atoms, 75 k-points): 26 s on 16 vCPUs (AMD EPYC).", "Our DFT code, r²SCAN DFPT Γ-point phonons, permittivity and Born charges with their ground state (8 atoms, 147 k-points, further k-points of its own for the field's response): 54 s on 16 vCPUs (AMD EPYC).", "pydefect, finite-size charge corrections, 10 runs: 2 to 3 s each on 4 vCPUs (AMD EPYC), summing to 22 s.", "Its runs, timed or not, include those on the perfect crystal, and the semilocal search for the defect's structures."]}}